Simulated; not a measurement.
{"material": "amorphous AlN on 3C-SiC", "family": "amorphous insulators on silicon, germanium and other cubic channels", "design": {"channel": "3C-SiC", "host": "Al", "guest": null, "share": 0.4, "nitrogen": 1}, "what": "one periodic stack of amorphous AlN and 3C-SiC(001), with two interfaces", "formula": "Al62C60N74O2Si70", "method": "A stack is periodic, with two abrupt interfaces on 3C-SiC(001), and has no native oxide, interlayer, hydrogen or fixed charge. Both of the channel's faces end in Si. The insulator has just enough extra anions to take the electrons of the faces' cut bonds. The insulator was melted and quenched between the faces by the learned potential PET-MAD, with every mass set to 25 u, under restraints that keep the channel whole, its back bonds free of anions, the anions apart and the film unpolarised. Then r²SCAN relaxed it for up to about eight steps at one k-point, with the channel's inner planes held, and lined up the two sides by the potentials at their atoms. The insulator's edges are medians over 6 cells of the glass alone, which PET-MAD quenched and r²SCAN relaxed. They are from PBE0 with 1/ε∞ of exact exchange, in one snapshot of PET-MAD's zero-point and 300 K vibrations. The channel's edges are HSE06's at r²SCAN's lattice, with the valence edge raised as spin–orbit coupling raises r²SCAN's. The code is our DFT code, but for the channel's lattice and spin–orbit shift and the glass's ε∞, which are VASP's.", "check_against_measurements": {"summary": "This method failed its check, against internal photoemission from one group on 12 channels and photoemission from seven groups on silicon. Between channels, a change in the insulator's conduction edge over the channel's valence edge was 0.68 eV off (root mean square), where 0.5 was allowed and predicting no change gives 0.70. A change of insulator was 0.69 eV off for electrons, against 0.64, and 0.87 for holes, against 0.92. Without silica, both were about twice as far off as predicting no change. Against internal photoemission, the conduction edges of insulators other than silica lay 0.5 eV too low on silicon, on average, and 0.5 eV too high on germanium. Barriers for holes were 0.7 eV too high on average, and Al₂O₃'s and HfO₂'s on silicon 0.9 to 2.3 eV too high. Nine of the alloy channels weren't compared, SiGe among them. The channel's gap, which the barrier for electrons subtracts, is unchecked, as are the density, the permittivity and the bonds.", "properties": {}}, "caveats": ["The potential feels no long-range field, and it sets where the ions near the interface end up, and so the interface's dipole. Melting eight pairs again in r²SCAN moved their mean barriers by up to 0.7 eV, and the standard errors leave that out.", "A stack has a gap if r²SCAN gives it over 0.3 eV at its one k-point. The others are averaged in, and the mean is unsound if they are the majority.", "By our own rule, a cell is partly crystallised if its cations' strongest Bragg peak is over half a perfect crystal's. Glassy ones have 0.15 to 0.4 of it, and some lie between.", "The hybrid's gaps of these glasses can miss those of real films by about 2 eV either way. Silica's is 9.9 eV against a measured 8.9 (Afanas'ev and Stesmans, 2000)."], "this_stack": {"electron_barrier_ev": 1.781, "hole_barrier_ev": -0.365, "r2scan_gap_at_one_k_point_ev": 1.01}, "mean_of_all_stacks": {"electron_barrier_ev": 1.843, "hole_barrier_ev": -0.426, "percent_with_a_gap": 70.0}, "partly_crystallised": false, "strongest_bragg_peak_of_the_cations": 0.397, "mean_atom_of_the_channel_faces": {"bonds_to_insulator_anions": 2.0, "bonds_to_insulator_cations": 0.0, "bonds_along_the_face": 0.0, "share_with_under_four_bonds": 0.0}, "largest_force_left_ev_angstrom": 0.038, "quench_ps": 13.8, "structure_from_learned_potential": {"lattice_angstrom": [[8.708, 4.354, 0.0], [-4.354, 8.708, 0.0], [0.0, 0.0, 31.303]], "sites_fractional": [["Si", 0.9914, 0.0005, 0.4172], ["Si", 0.2965, 0.0999, 0.4177], ["Si", 0.198, 0.3999, 0.4197], ["Si", 0.4926, 0.499, 0.4176], ["Si", 0.4017, 0.8033, 0.4193], ["Si", 0.7024, 0.9005, 0.4177], ["Si", 0.6013, 0.1995, 0.4147], ["Si", 0.8922, 0.2975, 0.4174], ["Si", 0.7939, 0.596, 0.4175], ["Si", 0.0962, 0.6974, 0.4172], ["C", 0.2472, 0.2505, 0.3844], ["C", 0.3477, 0.9499, 0.384], ["C", 0.4493, 0.6529, 0.3836], ["C", 0.5451, 0.3505, 0.3824], ["C", 0.6503, 0.0479, 0.3822], ["C", 0.7477, 0.7475, 0.3832], ["C", 0.8478, 0.4494, 0.3828], ["C", 0.9468, 0.1502, 0.3828], ["C", 0.0485, 0.8494, 0.3833], ["C", 0.1458, 0.5476, 0.3835], ["Si", 0.0981, 0.1998, 0.3481], ["Si", 0.1987, 0.8989, 0.348], ["Si", 0.2987, 0.6001, 0.3484], ["Si", 0.3971, 0.3001, 0.3477], ["Si", 0.4991, 0.9991, 0.3478], ["Si", 0.5986, 0.6998, 0.3479], ["Si", 0.6977, 0.4, 0.3476], ["Si", 0.7991, 0.0995, 0.3472], ["Si", 0.8985, 0.7987, 0.3479], ["Si", 0.9979, 0.4995, 0.3477], ["C", 0.15, 0.05, 0.313], ["C", 0.45, 0.15, 0.313], ["C", 0.35, 0.45, 0.313], ["C", 0.65, 0.55, 0.313], ["C", 0.55, 0.85, 0.313], ["C", 0.85, 0.95, 0.313], ["C", 0.75, 0.25, 0.313], ["C", 0.05, 0.35, 0.313], ["C", 0.95, 0.65, 0.313], ["C", 0.25, 0.75, 0.313], ["Si", 0.0, 0.0, 0.2782], ["Si", 0.3, 0.1, 0.2782], ["Si", 0.2, 0.4, 0.2782], ["Si", 0.5, 0.5, 0.2782], ["Si", 0.4, 0.8, 0.2782], ["Si", 0.7, 0.9, 0.2782], ["Si", 0.6, 0.2, 0.2782], ["Si", 0.9, 0.3, 0.2782], ["Si", 0.8, 0.6, 0.2782], ["Si", 0.1, 0.7, 0.2782], ["C", 0.25, 0.25, 0.2434], ["C", 0.35, 0.95, 0.2434], ["C", 0.45, 0.65, 0.2434], ["C", 0.55, 0.35, 0.2434], ["C", 0.65, 0.05, 0.2434], ["C", 0.75, 0.75, 0.2434], ["C", 0.85, 0.45, 0.2434], ["C", 0.95, 0.15, 0.2434], ["C", 0.05, 0.85, 0.2434], ["C", 0.15, 0.55, 0.2434], ["Si", 0.1, 0.2, 0.2086], ["Si", 0.2, 0.9, 0.2086], ["Si", 0.3, 0.6, 0.2086], ["Si", 0.4, 0.3, 0.2086], ["Si", 0.5, 1.0, 0.2086], ["Si", 0.6, 0.7, 0.2086], ["Si", 0.7, 0.4, 0.2086], ["Si", 0.8, 0.1, 0.2086], ["Si", 0.9, 0.8, 0.2086], ["Si", 1.0, 0.5, 0.2086], ["C", 0.15, 0.05, 0.1739], ["C", 0.45, 0.15, 0.1739], ["C", 0.35, 0.45, 0.1739], ["C", 0.65, 0.55, 0.1739], ["C", 0.55, 0.85, 0.1739], ["C", 0.85, 0.95, 0.1739], ["C", 0.75, 0.25, 0.1739], ["C", 0.05, 0.35, 0.1739], ["C", 0.95, 0.65, 0.1739], ["C", 0.25, 0.75, 0.1739], ["Si", 0.0, 0.0, 0.1391], ["Si", 0.3, 0.1, 0.1391], ["Si", 0.2, 0.4, 0.1391], ["Si", 0.5, 0.5, 0.1391], ["Si", 0.4, 0.8, 0.1391], ["Si", 0.7, 0.9, 0.1391], ["Si", 0.6, 0.2, 0.1391], ["Si", 0.9, 0.3, 0.1391], ["Si", 0.8, 0.6, 0.1391], ["Si", 0.1, 0.7, 0.1391], ["C", 0.25, 0.25, 0.1043], ["C", 0.35, 0.95, 0.1043], ["C", 0.45, 0.65, 0.1043], ["C", 0.55, 0.35, 0.1043], ["C", 0.65, 0.05, 0.1043], ["C", 0.75, 0.75, 0.1043], ["C", 0.85, 0.45, 0.1043], ["C", 0.95, 0.15, 0.1043], ["C", 0.05, 0.85, 0.1043], ["C", 0.15, 0.55, 0.1043], ["Si", 0.1012, 0.199, 0.0692], ["Si", 0.2008, 0.9002, 0.0693], ["Si", 0.3003, 0.6018, 0.0692], ["Si", 0.4006, 0.3011, 0.0695], ["Si", 0.501, 0.0005, 0.0693], ["Si", 0.601, 0.7015, 0.0694], ["Si", 0.7008, 0.4015, 0.0694], ["Si", 0.8008, 0.1003, 0.0696], ["Si", 0.9006, 0.8004, 0.0695], ["Si", 0.0008, 0.5001, 0.0695], ["C", 0.1518, 0.0502, 0.0337], ["C", 0.452, 0.1534, 0.0342], ["C", 0.3521, 0.4511, 0.0334], ["C", 0.6527, 0.552, 0.0335], ["C", 0.554, 0.851, 0.0339], ["C", 0.8519, 0.9523, 0.0344], ["C", 0.7535, 0.2526, 0.0338], ["C", 0.053, 0.3507, 0.0335], ["C", 0.9528, 0.6494, 0.0346], ["C", 0.2532, 0.752, 0.0337], ["Si", 0.0031, 0.9951, 0.999], ["Si", 0.3037, 0.0963, 0.9994], ["Si", 0.2026, 0.4011, 0.9989], ["Si", 0.5017, 0.5066, 0.9995], ["Si", 0.4027, 0.8066, 0.9988], ["Si", 0.7052, 0.9014, 0.9995], ["Si", 0.6029, 0.2033, 0.0004], ["Si", 0.9048, 0.3, 0.9992], ["Si", 0.8049, 0.6042, 0.9995], ["Si", 0.1015, 0.7058, 0.9996], ["N", 0.4534, 0.6548, 0.9677], ["Al", 0.4737, 0.0301, 0.782], ["Al", 0.9459, 0.107, 0.7228], ["Al", 0.0088, 0.5042, 0.928], ["N", 0.051, 0.8449, 0.8279], ["Al", 0.5003, 0.8847, 0.6874], ["Al", 0.3193, 0.3268, 0.6225], ["Al", 0.0003, 0.9908, 0.565], ["N", 0.5298, 0.4036, 0.8329], ["Al", 0.1908, 0.9062, 0.4846], ["Al", 0.2335, 0.8058, 0.6359], ["Al", 0.3045, 0.6136, 0.9265], ["N", 0.8306, 0.26, 0.7446], ["Al", 0.798, 0.5958, 0.5605], ["N", 0.9608, 0.6479, 0.5884], ["Al", 0.0544, 0.2876, 0.6559], ["Al", 0.0233, 0.6409, 0.8368], ["N", 0.1217, 0.9436, 0.6086], ["N", 0.8559, 0.4518, 0.9677], ["N", 0.122, 0.35, 0.756], ["N", 0.8392, 0.7454, 0.6818], ["N", 0.4493, 0.6638, 0.5174], ["N", 0.9379, 0.1725, 0.8221], ["N", 0.852, 0.966, 0.7534], ["N", 0.1065, 0.6975, 0.659], ["N", 0.7582, 0.7526, 0.9685], ["Al", 0.7813, 0.1246, 0.7853], ["Al", 0.6745, 0.5355, 0.8389], ["N", 0.975, 0.4538, 0.6777], ["N", 0.2114, 0.1948, 0.6709], ["Al", 0.5906, 0.2376, 0.8585], ["Al", 0.5256, 0.7212, 0.7586], ["N", 0.2515, 0.2465, 0.9672], ["N", 0.6982, 0.2167, 0.6023], ["N", 0.1397, 0.0562, 0.4483], ["N", 0.5359, 0.6857, 0.6969], ["N", 0.9533, 0.1499, 0.9676], ["Al", 0.9434, 0.3579, 0.7798], ["Al", 0.2996, 0.593, 0.4878], ["N", 0.7413, 0.2553, 0.4441], ["N", 0.6515, 0.9747, 0.667], ["Al", 0.8221, 0.3457, 0.6915], ["N", 0.6011, 0.1543, 0.8043], ["N", 0.8518, 0.9397, 0.4465], ["Al", 0.1969, 0.3891, 0.8626], ["N", 0.0663, 0.6719, 0.756], ["Al", 0.4648, 0.6057, 0.576], ["N", 0.3347, 0.4488, 0.8997], ["N", 0.4224, 0.3674, 0.668], ["N", 0.8706, 0.4757, 0.8239], ["N", 0.1391, 0.387, 0.6086], ["N", 0.1355, 0.5567, 0.5192], ["Al", 0.3193, 0.1023, 0.8624], ["N", 0.8726, 0.9639, 0.8987], ["N", 0.382, 0.1612, 0.5945], ["N", 0.1995, 0.5384, 0.8272], ["Al", 0.0502, 0.5424, 0.6302], ["Al", 0.4821, 0.8183, 0.8534], ["Al", 0.3058, 0.3153, 0.7136], ["N", 0.0449, 0.847, 0.9711], ["N", 0.2418, 0.2802, 0.5172], ["N", 0.643, 0.5427, 0.4502], ["N", 0.6555, 0.0572, 0.9688], ["Al", 0.1957, 0.5246, 0.7687], ["N", 0.9653, 0.1573, 0.5362], ["N", 0.7465, 0.26, 0.8955], ["Al", 0.2577, 0.052, 0.7104], ["Al", 0.9787, 0.4959, 0.4893], ["N", 0.0488, 0.3405, 0.8978], ["Al", 0.1027, 0.1775, 0.9264], ["N", 0.2442, 0.7487, 0.4487], ["Al", 0.954, 0.8046, 0.6316], ["Al", 0.0954, 0.1971, 0.4937], ["Al", 0.4003, 0.8431, 0.5453], ["Al", 0.9927, 0.6383, 0.703], ["N", 0.4592, 0.161, 0.8979], ["N", 0.5423, 0.6755, 0.816], ["Al", 0.7043, 0.8369, 0.572], ["Al", 0.7025, 0.4126, 0.9286], ["Al", 0.6039, 0.7019, 0.4874], ["N", 0.4477, 0.4211, 0.5831], ["N", 0.3703, 0.9558, 0.828], ["N", 0.565, 0.9435, 0.5523], ["N", 0.5566, 0.8528, 0.4493], ["Al", 0.4022, 0.3076, 0.9303], ["N", 0.7584, 0.737, 0.5201], ["N", 0.3299, 0.7259, 0.88], ["O", 0.4543, 0.14, 0.4415], ["N", 0.9066, 0.1734, 0.6671], ["N", 0.5754, 0.8669, 0.9006], ["N", 0.6622, 0.5607, 0.8976], ["O", 0.2582, 0.2429, 0.8311], ["Al", 0.2599, 0.0616, 0.6273], ["N", 0.3298, 0.9336, 0.6692], ["N", 0.6778, 0.4522, 0.6719], ["Al", 0.1773, 0.1859, 0.7809], ["Al", 0.6908, 0.6433, 0.6593], ["N", 0.8465, 0.9332, 0.5978], ["Al", 0.8976, 0.8083, 0.4884], ["N", 0.5534, 0.3552, 0.9683], ["Al", 0.3961, 0.5547, 0.8473], ["N", 0.0381, 0.3481, 0.451], ["N", 0.1592, 0.0412, 0.8873], ["Al", 0.8132, 0.2508, 0.554], ["N", 0.0503, 0.8546, 0.5204], ["Al", 0.2162, 0.8625, 0.8575], ["Al", 0.0289, 0.8652, 0.7693], ["N", 0.9899, 0.655, 0.8962], ["Al", 0.9881, 0.0096, 0.8554], ["N", 0.3904, 0.4608, 0.749], ["Al", 0.8969, 0.3148, 0.8608], ["N", 0.5738, 0.2191, 0.5181], ["Al", 0.7974, 0.1012, 0.9269], ["N", 0.5445, 0.901, 0.7461], ["N", 0.8198, 0.4307, 0.5254], ["N", 0.9433, 0.6456, 0.4496], ["Al", 0.5785, 0.3578, 0.6293], ["N", 0.3609, 0.167, 0.7519], ["Al", 0.5014, 0.4997, 0.7002], ["Al", 0.5034, 0.0039, 0.9304], ["N", 0.3405, 0.9691, 0.5072], ["Al", 0.6163, 0.7101, 0.9275], ["Al", 0.1583, 0.3984, 0.5516], ["Al", 0.5575, 0.1065, 0.5809], ["Al", 0.473, 0.3143, 0.784], ["Al", 0.1151, 0.7111, 0.5567], ["N", 0.155, 0.5541, 0.9684], ["N", 0.3657, 0.957, 0.9706], ["Al", 0.6763, 0.3626, 0.4888], ["Al", 0.7794, 0.0705, 0.6365], ["N", 0.1127, 0.0326, 0.747], ["N", 0.649, 0.6603, 0.5981], ["Al", 0.7412, 0.8895, 0.7129], ["Al", 0.9251, 0.8058, 0.9244], ["Al", 0.5086, 0.0382, 0.497], ["N", 0.344, 0.4612, 0.4463], ["N", 0.3068, 0.73, 0.5855], ["Al", 0.406, 0.2782, 0.5434]]}, "structure_after_r2scan": {"lattice_angstrom": [[8.708, 4.354, 0.0], [-4.354, 8.708, 0.0], [0.0, 0.0, 31.303]], "sites_fractional": [["Si", 0.9933, 0.0005, 0.4178], ["Si", 0.2992, 0.1007, 0.4188], ["Si", 0.1989, 0.3985, 0.4199], ["Si", 0.4933, 0.4985, 0.4171], ["Si", 0.4038, 0.8038, 0.4195], ["Si", 0.7035, 0.8996, 0.4178], ["Si", 0.6014, 0.1986, 0.415], ["Si", 0.8951, 0.2968, 0.4174], ["Si", 0.7965, 0.5958, 0.4174], ["Si", 0.0975, 0.6968, 0.4176], ["C", 0.2479, 0.2497, 0.3843], ["C", 0.3485, 0.9503, 0.3843], ["C", 0.4499, 0.6529, 0.3834], ["C", 0.5462, 0.3502, 0.3822], ["C", 0.651, 0.0474, 0.3822], ["C", 0.7494, 0.7469, 0.3829], ["C", 0.85, 0.4494, 0.3827], ["C", 0.9485, 0.1493, 0.3827], ["C", 0.0497, 0.849, 0.3835], ["C", 0.1465, 0.5472, 0.3836], ["Si", 0.0991, 0.1995, 0.3484], ["Si", 0.1996, 0.899, 0.3485], ["Si", 0.2991, 0.6001, 0.3487], ["Si", 0.3975, 0.3, 0.3481], ["Si", 0.4995, 0.9993, 0.3482], ["Si", 0.5994, 0.6999, 0.3481], ["Si", 0.6987, 0.3999, 0.3479], ["Si", 0.7997, 0.0995, 0.3476], ["Si", 0.8995, 0.7988, 0.3482], ["Si", 0.9988, 0.4998, 0.3479], ["C", 0.15, 0.05, 0.313], ["C", 0.45, 0.15, 0.313], ["C", 0.35, 0.45, 0.313], ["C", 0.65, 0.55, 0.313], ["C", 0.55, 0.85, 0.313], ["C", 0.85, 0.95, 0.313], ["C", 0.75, 0.25, 0.313], ["C", 0.05, 0.35, 0.313], ["C", 0.95, 0.65, 0.313], ["C", 0.25, 0.75, 0.313], ["Si", 0.0, 0.0, 0.2782], ["Si", 0.3, 0.1, 0.2782], ["Si", 0.2, 0.4, 0.2782], ["Si", 0.5, 0.5, 0.2782], ["Si", 0.4, 0.8, 0.2782], ["Si", 0.7, 0.9, 0.2782], ["Si", 0.6, 0.2, 0.2782], ["Si", 0.9, 0.3, 0.2782], ["Si", 0.8, 0.6, 0.2782], ["Si", 0.1, 0.7, 0.2782], ["C", 0.25, 0.25, 0.2434], ["C", 0.35, 0.95, 0.2434], ["C", 0.45, 0.65, 0.2434], ["C", 0.55, 0.35, 0.2434], ["C", 0.65, 0.05, 0.2434], ["C", 0.75, 0.75, 0.2434], ["C", 0.85, 0.45, 0.2434], ["C", 0.95, 0.15, 0.2434], ["C", 0.05, 0.85, 0.2434], ["C", 0.15, 0.55, 0.2434], ["Si", 0.1, 0.2, 0.2086], ["Si", 0.2, 0.9, 0.2086], ["Si", 0.3, 0.6, 0.2086], ["Si", 0.4, 0.3, 0.2086], ["Si", 0.5, 1.0, 0.2086], ["Si", 0.6, 0.7, 0.2086], ["Si", 0.7, 0.4, 0.2086], ["Si", 0.8, 0.1, 0.2086], ["Si", 0.9, 0.8, 0.2086], ["Si", 1.0, 0.5, 0.2086], ["C", 0.15, 0.05, 0.1739], ["C", 0.45, 0.15, 0.1739], ["C", 0.35, 0.45, 0.1739], ["C", 0.65, 0.55, 0.1739], ["C", 0.55, 0.85, 0.1739], ["C", 0.85, 0.95, 0.1739], ["C", 0.75, 0.25, 0.1739], ["C", 0.05, 0.35, 0.1739], ["C", 0.95, 0.65, 0.1739], ["C", 0.25, 0.75, 0.1739], ["Si", 0.0, 0.0, 0.1391], ["Si", 0.3, 0.1, 0.1391], ["Si", 0.2, 0.4, 0.1391], ["Si", 0.5, 0.5, 0.1391], ["Si", 0.4, 0.8, 0.1391], ["Si", 0.7, 0.9, 0.1391], ["Si", 0.6, 0.2, 0.1391], ["Si", 0.9, 0.3, 0.1391], ["Si", 0.8, 0.6, 0.1391], ["Si", 0.1, 0.7, 0.1391], ["C", 0.25, 0.25, 0.1043], ["C", 0.35, 0.95, 0.1043], ["C", 0.45, 0.65, 0.1043], ["C", 0.55, 0.35, 0.1043], ["C", 0.65, 0.05, 0.1043], ["C", 0.75, 0.75, 0.1043], ["C", 0.85, 0.45, 0.1043], ["C", 0.95, 0.15, 0.1043], ["C", 0.05, 0.85, 0.1043], ["C", 0.15, 0.55, 0.1043], ["Si", 0.1008, 0.1993, 0.069], ["Si", 0.2004, 0.9002, 0.0691], ["Si", 0.2999, 0.6014, 0.069], ["Si", 0.4003, 0.3011, 0.0693], ["Si", 0.5007, 0.0005, 0.0691], ["Si", 0.6007, 0.7014, 0.0692], ["Si", 0.7004, 0.4014, 0.0692], ["Si", 0.8003, 0.1004, 0.0694], ["Si", 0.9002, 0.8003, 0.0692], ["Si", 0.0004, 0.5001, 0.0693], ["C", 0.1508, 0.0502, 0.0339], ["C", 0.4511, 0.1533, 0.0343], ["C", 0.3509, 0.4507, 0.0335], ["C", 0.6513, 0.5516, 0.0335], ["C", 0.5529, 0.8507, 0.0339], ["C", 0.8505, 0.9522, 0.0344], ["C", 0.7523, 0.2523, 0.0339], ["C", 0.052, 0.3505, 0.0337], ["C", 0.9515, 0.6488, 0.0346], ["C", 0.2521, 0.7515, 0.0339], ["Si", 0.0019, 0.9951, 0.9992], ["Si", 0.3024, 0.0962, 0.9995], ["Si", 0.2013, 0.4006, 0.9989], ["Si", 0.4997, 0.5063, 0.9994], ["Si", 0.4012, 0.8061, 0.9988], ["Si", 0.7038, 0.9009, 0.9994], ["Si", 0.6015, 0.203, 0.0004], ["Si", 0.9036, 0.2995, 0.9993], ["Si", 0.8032, 0.6038, 0.9995], ["Si", 0.1004, 0.7049, 0.9997], ["N", 0.451, 0.6544, 0.9679], ["Al", 0.471, 0.0291, 0.781], ["Al", 0.943, 0.1072, 0.7229], ["Al", 0.0071, 0.5024, 0.9281], ["N", 0.0464, 0.8421, 0.8277], ["Al", 0.4892, 0.8764, 0.6867], ["Al", 0.3124, 0.3166, 0.6253], ["Al", 0.9942, 0.9884, 0.5636], ["N", 0.5243, 0.4031, 0.8332], ["Al", 0.1952, 0.9073, 0.4847], ["Al", 0.2283, 0.801, 0.6352], ["Al", 0.3021, 0.6129, 0.9258], ["N", 0.8268, 0.2602, 0.7445], ["Al", 0.7974, 0.591, 0.5594], ["N", 0.9593, 0.6457, 0.5871], ["Al", 0.049, 0.2887, 0.6553], ["Al", 0.019, 0.6377, 0.8373], ["N", 0.114, 0.9373, 0.6081], ["N", 0.8538, 0.4508, 0.9682], ["N", 0.1187, 0.3481, 0.7556], ["N", 0.8311, 0.7491, 0.68], ["N", 0.4513, 0.6606, 0.5175], ["N", 0.9315, 0.1694, 0.8223], ["N", 0.8434, 0.9671, 0.7514], ["N", 0.1007, 0.6945, 0.6584], ["N", 0.7561, 0.7522, 0.9688], ["Al", 0.7761, 0.1248, 0.7847], ["Al", 0.6689, 0.5343, 0.8391], ["N", 0.9675, 0.4533, 0.6765], ["N", 0.2043, 0.193, 0.6714], ["Al", 0.5868, 0.2369, 0.8582], ["Al", 0.5257, 0.7207, 0.7581], ["N", 0.2496, 0.2457, 0.9676], ["N", 0.6834, 0.2068, 0.6037], ["N", 0.1412, 0.0562, 0.4489], ["N", 0.5311, 0.6825, 0.6966], ["N", 0.9516, 0.1498, 0.9682], ["Al", 0.94, 0.3574, 0.7793], ["Al", 0.3018, 0.5939, 0.487], ["N", 0.7437, 0.2558, 0.4428], ["N", 0.6292, 0.9777, 0.6594], ["Al", 0.8167, 0.3436, 0.691], ["N", 0.5962, 0.1536, 0.8041], ["N", 0.8528, 0.9381, 0.4464], ["Al", 0.1928, 0.3869, 0.862], ["N", 0.058, 0.67, 0.7551], ["Al", 0.4632, 0.5986, 0.5758], ["N", 0.3292, 0.4473, 0.8996], ["N", 0.4178, 0.3641, 0.6691], ["N", 0.8669, 0.4739, 0.8243], ["N", 0.1378, 0.3845, 0.6089], ["N", 0.1418, 0.5531, 0.519], ["Al", 0.3176, 0.0999, 0.8616], ["N", 0.8738, 0.9642, 0.8994], ["N", 0.3791, 0.1501, 0.599], ["N", 0.1925, 0.5358, 0.8267], ["Al", 0.0461, 0.5396, 0.629], ["Al", 0.479, 0.8172, 0.8539], ["Al", 0.3, 0.3151, 0.7142], ["N", 0.0437, 0.8465, 0.9718], ["N", 0.2475, 0.2683, 0.5202], ["N", 0.6443, 0.5424, 0.4493], ["N", 0.6538, 0.0569, 0.9691], ["Al", 0.1887, 0.524, 0.7682], ["N", 0.9496, 0.1511, 0.5348], ["N", 0.7426, 0.2585, 0.8958], ["Al", 0.2522, 0.0508, 0.7108], ["Al", 0.9808, 0.491, 0.4906], ["N", 0.0449, 0.3383, 0.8978], ["Al", 0.1002, 0.1747, 0.9258], ["N", 0.2455, 0.7487, 0.4487], ["Al", 0.9528, 0.8023, 0.6298], ["Al", 0.0926, 0.1966, 0.4966], ["Al", 0.4006, 0.8382, 0.5459], ["Al", 0.9854, 0.6384, 0.7018], ["N", 0.456, 0.1598, 0.8979], ["N", 0.5391, 0.676, 0.8155], ["Al", 0.7024, 0.8319, 0.5721], ["Al", 0.6999, 0.4115, 0.9287], ["Al", 0.6049, 0.7001, 0.4869], ["N", 0.437, 0.4143, 0.5837], ["N", 0.3677, 0.9531, 0.8271], ["N", 0.5581, 0.9424, 0.5592], ["N", 0.56, 0.8473, 0.4484], ["Al", 0.3989, 0.307, 0.9299], ["N", 0.7572, 0.7386, 0.5199], ["N", 0.3264, 0.724, 0.8792], ["O", 0.4549, 0.1439, 0.4408], ["N", 0.9038, 0.1715, 0.6674], ["N", 0.5752, 0.8676, 0.9006], ["N", 0.6586, 0.5596, 0.8981], ["O", 0.2547, 0.2406, 0.8307], ["Al", 0.2444, 0.0571, 0.6283], ["N", 0.3197, 0.9295, 0.6697], ["N", 0.6716, 0.4496, 0.6719], ["Al", 0.1745, 0.1847, 0.7805], ["Al", 0.6867, 0.6388, 0.6582], ["N", 0.8436, 0.9297, 0.5973], ["Al", 0.899, 0.8065, 0.4881], ["N", 0.5509, 0.3544, 0.9686], ["Al", 0.3886, 0.5559, 0.846], ["N", 0.0405, 0.3469, 0.4513], ["N", 0.1584, 0.039, 0.887], ["Al", 0.7797, 0.2329, 0.55], ["N", 0.053, 0.8526, 0.5198], ["Al", 0.2138, 0.86, 0.8562], ["Al", 0.021, 0.8628, 0.7687], ["N", 0.9884, 0.654, 0.8969], ["Al", 0.9855, 0.0076, 0.8552], ["N", 0.3868, 0.4601, 0.7496], ["Al", 0.8926, 0.3125, 0.8606], ["N", 0.5873, 0.224, 0.5167], ["Al", 0.7954, 0.1002, 0.9269], ["N", 0.545, 0.9016, 0.7438], ["N", 0.8174, 0.4303, 0.5239], ["N", 0.9453, 0.6441, 0.45], ["Al", 0.5727, 0.3516, 0.6295], ["N", 0.3567, 0.1651, 0.7516], ["Al", 0.4984, 0.4956, 0.7004], ["Al", 0.5019, 0.0029, 0.93], ["N", 0.3497, 0.9643, 0.5062], ["Al", 0.614, 0.7106, 0.9271], ["Al", 0.1855, 0.4034, 0.5533], ["Al", 0.5447, 0.0611, 0.607], ["Al", 0.4684, 0.3134, 0.784], ["Al", 0.1149, 0.7078, 0.556], ["N", 0.1533, 0.5533, 0.9688], ["N", 0.3647, 0.957, 0.9711], ["Al", 0.679, 0.3695, 0.486], ["Al", 0.7852, 0.0717, 0.6344], ["N", 0.1075, 0.0313, 0.7477], ["N", 0.6475, 0.653, 0.5971], ["Al", 0.7324, 0.8927, 0.71], ["Al", 0.9251, 0.8057, 0.9244], ["Al", 0.5183, 0.041, 0.5058], ["N", 0.3454, 0.4609, 0.446], ["N", 0.3046, 0.7252, 0.5853], ["Al", 0.4167, 0.2595, 0.5477]]}, "definitions": "The barrier for holes is the channel's valence edge less the insulator's, and that for electrons is the insulator's conduction edge less the channel's. By our own rule, the glass's valence edge passes over one filled level for every 20 anions, which in oxides usually puts it 0.2 to 0.7 eV under the highest, and with nitrogen can put it further. Its conduction edge passes over up to as many empty levels that are spread over fewer than ten atoms.", "run_times": ["r²SCAN and HSE06 on the channel's crystal in our DFT code (8 atoms): 9 s on 16 vCPUs (AMD EPYC).", "melt, quench and vibrations of the glass with PET-MAD, 6 runs (142 atoms): 3,089 to 3,964 s each on 4 vCPUs (AMD EPYC).", "r²SCAN relaxation of the glass in our DFT code, 6 runs (142 atoms): 77 to 174 s each on 16 vCPUs (AMD EPYC, Intel Xeon).", "levels of the glass in our DFT code, once with HSE06 and twice with dielectric-dependent PBE0, 6 runs (142 atoms): 147 to 551 s each on 16 vCPUs (AMD EPYC, Intel Xeon).", "melt and quench of the insulator on the channel with PET-MAD, 10 runs (268 atoms): 891 to 1,949 s each on 16 vCPUs (AMD EPYC, Intel Xeon).", "r²SCAN relaxation of the stack in our DFT code, 10 runs (268 atoms): 69 to 208 s each on 16 vCPUs (AMD EPYC, Intel Xeon)."]}